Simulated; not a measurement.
{"series": "A free film of tetragonal (P4₂/nmc) ZrO2 with (112) faces, 8 layers of cations thick, at its crystal's own lattice, with n × (O replaced by NH) on each face of the cell", "what_changes": "the number n", "about": "These values are gathered from the members' own records, and the series may have further members that aren't given here. A pair of members is compared in the methods that have both. The methods disagree on it if two put it in opposite orders, each by more than any stated margin, and it's otherwise too close to tell if one is within that margin. Signs are counted likewise. A percentage is null where the mean size is within the margin. Agreement between methods doesn't show that they're right.", "quantities": [{"quantity": "the mean surface energy of its two faces, against free NH3 and H2O at 0 K, in J/m²", "methods_and_checks": ["Single points, in VASP unless another code is named, on r²SCAN+rVV10 structures that the learned potential PET-MAD searched, at 0 K with static nuclei. One-shot HSE06 is HSE06's energy and levels on r²SCAN+rVV10's orbitals, without self-consistency. It hasn't been checked against measurements. A search with twice the effort, from another seed, found a lower form, by over 0.02 J/m², in 3 of 34 films with an ending or moved ions that keep their phase. The largest gain was 0.09 J/m², or 8% of their mean surface energy. The records give the forms so found, but a film with no such start may have missed as much."], "members": [{"member": "n = 1", "note": "The bare film that its change counts from is only metastable, 0.11 J/m² over one that has left the phase, in r²SCAN+rVV10.", "r²SCAN+rVV10": 2.305, "r²SCAN": 2.076, "PBEsol": 1.9, "LDA": 2.16, "one-shot HSE06": 1.911, "HSE06": 1.912}, {"member": "n = 3", "note": "The bare film that its change counts from is only metastable, 0.11 J/m² over one that has left the phase, in r²SCAN+rVV10.", "r²SCAN+rVV10": 3.07, "r²SCAN": 2.867, "PBEsol": 2.621, "LDA": 2.879, "one-shot HSE06": 2.645, "HSE06": 2.648}], "agreement": {"margin": 0.02, "all methods": {"on_each_member's_sign": {"agree": 2, "disagree": 0}, "on_each_pair's_order": {"agree": 1, "disagree": 0}}, "r²SCAN against r²SCAN+rVV10": {"on_each_member's_sign": {"agree": 2, "disagree": 0}, "on_each_pair's_order": {"agree": 1, "disagree": 0}, "mean_difference": -0.216, "mean_absolute_difference_as_percent_of_the_mean_size": 8.0, "mean_absolute_difference_in_changes_between_members_as_percent_of_their_mean_size": 3.4}, "PBEsol against r²SCAN+rVV10": {"on_each_member's_sign": {"agree": 2, "disagree": 0}, "on_each_pair's_order": {"agree": 1, "disagree": 0}, "mean_difference": -0.427, "mean_absolute_difference_as_percent_of_the_mean_size": 15.9, "mean_absolute_difference_in_changes_between_members_as_percent_of_their_mean_size": 5.8}, "LDA against r²SCAN+rVV10": {"on_each_member's_sign": {"agree": 2, "disagree": 0}, "on_each_pair's_order": {"agree": 1, "disagree": 0}, "mean_difference": -0.168, "mean_absolute_difference_as_percent_of_the_mean_size": 6.3, "mean_absolute_difference_in_changes_between_members_as_percent_of_their_mean_size": 6.0}, "one-shot HSE06 against r²SCAN+rVV10": {"on_each_member's_sign": {"agree": 2, "disagree": 0}, "on_each_pair's_order": {"agree": 1, "disagree": 0}, "mean_difference": -0.409, "mean_absolute_difference_as_percent_of_the_mean_size": 15.2, "mean_absolute_difference_in_changes_between_members_as_percent_of_their_mean_size": 4.1}, "HSE06 against r²SCAN+rVV10": {"on_each_member's_sign": {"agree": 2, "disagree": 0}, "on_each_pair's_order": {"agree": 1, "disagree": 0}, "mean_difference": -0.407, "mean_absolute_difference_as_percent_of_the_mean_size": 15.2, "mean_absolute_difference_in_changes_between_members_as_percent_of_their_mean_size": 3.8}}}, {"quantity": "the film's energy over the compound's usual crystal, against free NH3 and H2O at 0 K, in meV per cation", "methods_and_checks": ["Single points, in VASP unless another code is named, on r²SCAN+rVV10 structures that the learned potential PET-MAD searched, at 0 K with static nuclei. One-shot HSE06 is HSE06's energy and levels on r²SCAN+rVV10's orbitals, without self-consistency. It hasn't been checked against measurements. A search with twice the effort, from another seed, found a lower form, by over 0.02 J/m², in 3 of 34 films with an ending or moved ions that keep their phase. The largest gain was 0.09 J/m², or 8% of their mean surface energy. The records give the forms so found, but a film with no such start may have missed as much."], "members": [{"member": "n = 1", "note": "The bare film that its change counts from is only metastable, 0.11 J/m² over one that has left the phase, in r²SCAN+rVV10.", "r²SCAN+rVV10": 726.1, "r²SCAN": 678.7, "PBEsol": 627.0, "LDA": 678.0, "one-shot HSE06": 648.1, "HSE06": 647.1}, {"member": "n = 3", "note": "The bare film that its change counts from is only metastable, 0.11 J/m² over one that has left the phase, in r²SCAN+rVV10.", "r²SCAN+rVV10": 946.6, "r²SCAN": 906.9, "PBEsol": 835.0, "LDA": 885.3, "one-shot HSE06": 859.9, "HSE06": 859.5}], "agreement": {"margin": 3.0, "all methods": {"on_each_member's_sign": {"agree": 2, "disagree": 0}, "on_each_pair's_order": {"agree": 1, "disagree": 0}}, "r²SCAN against r²SCAN+rVV10": {"on_each_member's_sign": {"agree": 2, "disagree": 0}, "on_each_pair's_order": {"agree": 1, "disagree": 0}, "mean_difference": -43.6, "mean_absolute_difference_as_percent_of_the_mean_size": 5.2, "mean_absolute_difference_in_changes_between_members_as_percent_of_their_mean_size": 3.5}, "PBEsol against r²SCAN+rVV10": {"on_each_member's_sign": {"agree": 2, "disagree": 0}, "on_each_pair's_order": {"agree": 1, "disagree": 0}, "mean_difference": -105.0, "mean_absolute_difference_as_percent_of_the_mean_size": 12.6, "mean_absolute_difference_in_changes_between_members_as_percent_of_their_mean_size": 5.7}, "LDA against r²SCAN+rVV10": {"on_each_member's_sign": {"agree": 2, "disagree": 0}, "on_each_pair's_order": {"agree": 1, "disagree": 0}, "mean_difference": -54.7, "mean_absolute_difference_as_percent_of_the_mean_size": 6.5, "mean_absolute_difference_in_changes_between_members_as_percent_of_their_mean_size": 6.0}, "one-shot HSE06 against r²SCAN+rVV10": {"on_each_member's_sign": {"agree": 2, "disagree": 0}, "on_each_pair's_order": {"agree": 1, "disagree": 0}, "mean_difference": -82.4, "mean_absolute_difference_as_percent_of_the_mean_size": 9.8, "mean_absolute_difference_in_changes_between_members_as_percent_of_their_mean_size": 3.9}, "HSE06 against r²SCAN+rVV10": {"on_each_member's_sign": {"agree": 2, "disagree": 0}, "on_each_pair's_order": {"agree": 1, "disagree": 0}, "mean_difference": -83.1, "mean_absolute_difference_as_percent_of_the_mean_size": 9.9, "mean_absolute_difference_in_changes_between_members_as_percent_of_their_mean_size": 3.7}}}, {"quantity": "the film's gap, in eV", "methods_and_checks": ["Single points, in VASP unless another code is named, on r²SCAN+rVV10 structures that the learned potential PET-MAD searched, at 0 K with static nuclei. One-shot HSE06 is HSE06's energy and levels on r²SCAN+rVV10's orbitals, without self-consistency. The crystals' ionisation energies in HSE06, one-shot or self-consistent, against 9 from photoemission on oxides and GaN: 7% off on average (our mark is 10%), and 3 are too large in size; the changes between them are 71% off (mark 50%), and 24 of 27 go the right way. This missed our marks. A search with twice the effort, from another seed, found a lower form, by over 0.02 J/m², in 3 of 34 films with an ending or moved ions that keep their phase. The largest gain was 0.09 J/m², or 8% of their mean surface energy. The records give the forms so found, but a film with no such start may have missed as much. With hydrogen on the faces, the levels depend on which of several nearly tied arrangements is lowest. In 33 of our first 94 watered films with several forms, those within 0.1 eV of each other differed by over 0.5 eV in the vacuum's step, and by up to 1.9 eV, or 30% of an ionisation energy. One-shot gaps are wider than self-consistent ones by 10% in TiO2, 32% in CeO2, and within 5% of them in our other compounds that had both."], "members": [{"member": "n = 1", "note": "The bare film that its change counts from is only metastable, 0.11 J/m² over one that has left the phase, in r²SCAN+rVV10.", "r²SCAN+rVV10": 3.96, "one-shot HSE06": 5.13, "HSE06": 5.03}, {"member": "n = 3", "note": "The bare film that its change counts from is only metastable, 0.11 J/m² over one that has left the phase, in r²SCAN+rVV10.", "r²SCAN+rVV10": 3.65, "one-shot HSE06": 4.5, "HSE06": 4.32}], "agreement": {"margin": 0.05, "all methods": {"on_each_member's_sign": {"agree": 2, "disagree": 0}, "on_each_pair's_order": {"agree": 1, "disagree": 0}}, "one-shot HSE06 against r²SCAN+rVV10": {"on_each_member's_sign": {"agree": 2, "disagree": 0}, "on_each_pair's_order": {"agree": 1, "disagree": 0}, "mean_difference": 1.01, "mean_absolute_difference_as_percent_of_the_mean_size": 26.5, "mean_absolute_difference_in_changes_between_members_as_percent_of_their_mean_size": 103.2}, "HSE06 against r²SCAN+rVV10": {"on_each_member's_sign": {"agree": 2, "disagree": 0}, "on_each_pair's_order": {"agree": 1, "disagree": 0}, "mean_difference": 0.87, "mean_absolute_difference_as_percent_of_the_mean_size": 22.9, "mean_absolute_difference_in_changes_between_members_as_percent_of_their_mean_size": 129.0}}}, {"quantity": "the crystal's ionisation energy through the film's faces, as their mean, in eV", "methods_and_checks": ["Single points, in VASP unless another code is named, on r²SCAN+rVV10 structures that the learned potential PET-MAD searched, at 0 K with static nuclei. One-shot HSE06 is HSE06's energy and levels on r²SCAN+rVV10's orbitals, without self-consistency. The crystals' ionisation energies in HSE06, one-shot or self-consistent, against 9 from photoemission on oxides and GaN: 7% off on average (our mark is 10%), and 3 are too large in size; the changes between them are 71% off (mark 50%), and 24 of 27 go the right way. This missed our marks. A search with twice the effort, from another seed, found a lower form, by over 0.02 J/m², in 3 of 34 films with an ending or moved ions that keep their phase. The largest gain was 0.09 J/m², or 8% of their mean surface energy. The records give the forms so found, but a film with no such start may have missed as much. With hydrogen on the faces, the levels depend on which of several nearly tied arrangements is lowest. In 33 of our first 94 watered films with several forms, those within 0.1 eV of each other differed by over 0.5 eV in the vacuum's step, and by up to 1.9 eV, or 30% of an ionisation energy. One-shot gaps are wider than self-consistent ones by 10% in TiO2, 32% in CeO2, and within 5% of them in our other compounds that had both."], "members": [{"member": "n = 1", "note": "The bare film that its change counts from is only metastable, 0.11 J/m² over one that has left the phase, in r²SCAN+rVV10.", "r²SCAN+rVV10": 6.54, "one-shot HSE06": 7.26, "HSE06": 7.17}, {"member": "n = 3", "note": "The bare film that its change counts from is only metastable, 0.11 J/m² over one that has left the phase, in r²SCAN+rVV10.", "r²SCAN+rVV10": 5.57, "one-shot HSE06": 6.3, "HSE06": 6.18}], "agreement": {"margin": 0.05, "all methods": {"on_each_member's_sign": {"agree": 2, "disagree": 0}, "on_each_pair's_order": {"agree": 1, "disagree": 0}}, "one-shot HSE06 against r²SCAN+rVV10": {"on_each_member's_sign": {"agree": 2, "disagree": 0}, "on_each_pair's_order": {"agree": 1, "disagree": 0}, "mean_difference": 0.725, "mean_absolute_difference_as_percent_of_the_mean_size": 12.0, "mean_absolute_difference_in_changes_between_members_as_percent_of_their_mean_size": 1.0}, "HSE06 against r²SCAN+rVV10": {"on_each_member's_sign": {"agree": 2, "disagree": 0}, "on_each_pair's_order": {"agree": 1, "disagree": 0}, "mean_difference": 0.62, "mean_absolute_difference_as_percent_of_the_mean_size": 10.2, "mean_absolute_difference_in_changes_between_members_as_percent_of_their_mean_size": 2.1}}}, {"quantity": "the energy of the change from the bare film, against free NH3 and H2O at 0 K, in eV for each (O replaced by NH)", "methods_and_checks": ["Single points, in VASP unless another code is named, on r²SCAN+rVV10 structures that the learned potential PET-MAD searched, at 0 K with static nuclei. One-shot HSE06 is HSE06's energy and levels on r²SCAN+rVV10's orbitals, without self-consistency. It hasn't been checked against measurements. A search with twice the effort, from another seed, found a lower form, by over 0.02 J/m², in 3 of 34 films with an ending or moved ions that keep their phase. The largest gain was 0.09 J/m², or 8% of their mean surface energy. The records give the forms so found, but a film with no such start may have missed as much."], "members": [{"member": "n = 1", "note": "The bare film that its change counts from is only metastable, 0.11 J/m² over one that has left the phase, in r²SCAN+rVV10.", "r²SCAN+rVV10": 0.916, "r²SCAN": 0.969, "PBEsol": 0.774, "LDA": 0.747, "one-shot HSE06": 0.874, "HSE06": 0.872}, {"member": "n = 3", "note": "The bare film that its change counts from is only metastable, 0.11 J/m² over one that has left the phase, in r²SCAN+rVV10.", "r²SCAN+rVV10": 0.893, "r²SCAN": 0.932, "PBEsol": 0.813, "LDA": 0.802, "one-shot HSE06": 0.856, "HSE06": 0.857}], "agreement": {"margin": 0.03, "all methods": {"on_each_member's_sign": {"agree": 2, "disagree": 0}, "on_each_pair's_order": {"agree": 0, "disagree": 1}}, "r²SCAN against r²SCAN+rVV10": {"on_each_member's_sign": {"agree": 2, "disagree": 0}, "on_each_pair's_order": {"agree": 0, "disagree": 0, "too_close_to_tell": 1}, "mean_difference": 0.046, "mean_absolute_difference_as_percent_of_the_mean_size": 5.1, "mean_absolute_difference_in_changes_between_members_as_percent_of_their_mean_size": null}, "PBEsol against r²SCAN+rVV10": {"on_each_member's_sign": {"agree": 2, "disagree": 0}, "on_each_pair's_order": {"agree": 0, "disagree": 0, "too_close_to_tell": 1}, "mean_difference": -0.111, "mean_absolute_difference_as_percent_of_the_mean_size": 12.3, "mean_absolute_difference_in_changes_between_members_as_percent_of_their_mean_size": null}, "LDA against r²SCAN+rVV10": {"on_each_member's_sign": {"agree": 2, "disagree": 0}, "on_each_pair's_order": {"agree": 0, "disagree": 0, "too_close_to_tell": 1}, "mean_difference": -0.13, "mean_absolute_difference_as_percent_of_the_mean_size": 14.4, "mean_absolute_difference_in_changes_between_members_as_percent_of_their_mean_size": null}, "one-shot HSE06 against r²SCAN+rVV10": {"on_each_member's_sign": {"agree": 2, "disagree": 0}, "on_each_pair's_order": {"agree": 0, "disagree": 0, "too_close_to_tell": 1}, "mean_difference": -0.0395, "mean_absolute_difference_as_percent_of_the_mean_size": 4.4, "mean_absolute_difference_in_changes_between_members_as_percent_of_their_mean_size": null}, "HSE06 against r²SCAN+rVV10": {"on_each_member's_sign": {"agree": 2, "disagree": 0}, "on_each_pair's_order": {"agree": 0, "disagree": 0, "too_close_to_tell": 1}, "mean_difference": -0.04, "mean_absolute_difference_as_percent_of_the_mean_size": 4.4, "mean_absolute_difference_in_changes_between_members_as_percent_of_their_mean_size": null}}}, {"quantity": "the mean surface stress, in N/m", "methods_and_checks": ["Single points, in VASP unless another code is named, on r²SCAN+rVV10 structures that the learned potential PET-MAD searched, at 0 K with static nuclei. One-shot HSE06 is HSE06's energy and levels on r²SCAN+rVV10's orbitals, without self-consistency. It hasn't been checked against measurements. A search with twice the effort, from another seed, found a lower form, by over 0.02 J/m², in 3 of 34 films with an ending or moved ions that keep their phase. The largest gain was 0.09 J/m², or 8% of their mean surface energy. The records give the forms so found, but a film with no such start may have missed as much."], "members": [{"member": "n = 1", "note": "The bare film that its change counts from is only metastable, 0.11 J/m² over one that has left the phase, in r²SCAN+rVV10.", "r²SCAN+rVV10": 2.54}, {"member": "n = 3", "note": "The bare film that its change counts from is only metastable, 0.11 J/m² over one that has left the phase, in r²SCAN+rVV10.", "r²SCAN+rVV10": 2.0}]}]}